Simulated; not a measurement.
{"formula": "Rb2NpI4Br2", "space_group": "C2/m", "property": "a calculation that gave no result", "of": {"calculation": "an absorption spectrum", "settings": {"gap": "HSE06", "wavelength": 589, "thickness": 500}}, "method": {"name": "an absorption spectrum, for the crystal as relaxed in r²SCAN+rVV10", "program": "dft"}, "notes": ["The remaining notes are on the crystal's structure and ground state.", "A partly filled 5f shell has several states in r²SCAN, and a calculation can end in one that is up to 0.1 eV per atom above the lowest, with another gap and another ranking of the magnetic orders.", "The ground state's moments on neptunium are the spins alone, without the orbital moments that spin–orbit coupling brings. The real moments on neptunium, and their order, may be quite different, or they may vanish.", "With moments on an open 5f shell, the gap in r²SCAN+rVV10 was typically one to two thirds of HSE06's in our tests, both without spin–orbit coupling, which may narrow them.", "r²SCAN+rVV10 can choose the wrong magnetic order, or give one to a crystal that really has none."], "caution": "The crystal's structure or ground state is in some doubt; see the notes after the results.", "structure": {"cell": {"a": 13.612, "b": 8.252, "c": 8.401, "beta": 128.62}, "sites": [["Rb", "4i", 0.2485, 0, 0.7753], ["Np", "2a", 0, 0, 0], ["I", "8j", 0.0364, 0.2544, 0.2872], ["Br", "4i", 0.2523, 0, 0.1917]], "relaxed_in": "r²SCAN+rVV10", "starting_structure": "a calculated one from the Alexandria database"}, "ground_state": {"method": "r²SCAN+rVV10", "program": "dft", "energy_above_hull_meV_per_atom": 4, "magnetic_order": "ferromagnetic", "kind_of_order_is_decided_in_this_method": false}, "notes_on_the_results": {"notes": ["The electrons settled in another state when the spectrum was calculated.", "The remaining notes are on the crystal's structure and ground state.", "The magnetic order is undecided, since the states that were compared may fill their orbitals differently."]}, "run_times": {"this_calculation": ["r²SCAN+rVV10 single point with independent-particle optics (9 atoms, 5×5×5 k-mesh, 74 empty bands, k·p interpolation between the k-points, spin-polarised): 5.1 min on 16 vCPUs (AMD EPYC)."]}}